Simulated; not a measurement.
{"formula": "ScZr6In", "space_group": "P-6m2", "property": "orbital make-up of the electronic states", "method": {"name": "r²SCAN, with Löwdin's projections of the states", "program": "our DFT code", "known_error": "In our tests on 61 crystals, our DFT code and VASP agreed within 0.05 eV on a centre and 1 point on a share nine times in ten, but another choice of orbitals often changes a share by 10 to 60% of itself, and typically moves a centre by 0.1 eV, or by 0.3 for an early metal's d and 0.7 for a metal's p."}, "notes": ["Our DFT code projects the states on free atoms' orbitals, made orthogonal by Löwdin's method, and our own script averages over energy, so counts and shares are approximate.", "A shell's centre is the mean energy of the middle 80% of its filled states, over all its element's atoms, and its marks are the means around their 10% and 90% points. Its count includes its share of the bonds, so a formally empty shell has one too.", "Energies are from the Fermi level, and states are counted down to −17 eV. A shell may have gaps between its marks, so its centre is a mean and needn't be a level. Weight in a distant band can pull a mark far out, and the centre too.", "Densities of states are of both spins, and are converged to about 5%, except beside narrow peaks and in dips. Those at the Fermi level are averaged over about 0.1 eV, so beside a steep edge they take in its tail.", "The rest of the states lies in shells that aren't named, such as most elements' outer s, or in no orbital, as between the atoms. Most metals' empty p shells aren't projected on, so their neighbours' counts and shares take in part of that weight.", "The d shell of Sc is wide enough to take in part of the neighbours' states, so its weight in the filled states and at the Fermi level can be too high.", "These states are calculated without spin–orbit coupling, which would split In 5p."], "structure": {"cell": {"a": 6.417, "c": 5.169}, "sites": [["Sc", "1a", 0, 0, 0], ["Zr", "3j", 0.4962, 0.5038, 0], ["Zr", "3k", 0.8347, 0.1653, 0.5], ["In", "1d", "1/3", "2/3", 0.5]], "relaxed_in": "r²SCAN", "starting_structure": "a calculated one from the Alexandria database"}, "values": {"filled_shells": {"Sc 3d": {"electrons_per_atom": 1.7, "centre_eV": -1.25, "lower_mark_eV": -2.4, "upper_mark_eV": -0.3}, "Zr 4d": {"electrons_per_atom": 3.1, "centre_eV": -1.24, "lower_mark_eV": -2.7, "upper_mark_eV": -0.3}, "In 5s": {"electrons_per_atom": 1.1, "centre_eV": -6.06, "lower_mark_eV": -6.7, "upper_mark_eV": -3.6}, "In 5p": {"electrons_per_atom": 2.5, "centre_eV": -2.23, "lower_mark_eV": -3.8, "upper_mark_eV": -0.6}}, "states_at_the_fermi_level_per_eV_per_atom": 0.49, "mean_states_per_eV_per_atom_in_ranges_from_the_fermi_level": {"−1.5 to 0 eV": 1.24, "−0.3 to 0 eV": 1.01, "0 to 0.3 eV": 0.57, "0 to 1.5 eV": 1.14}, "shares_at_the_fermi_level_percent": {"Zr 4d": 74, "Sc 3d": 9, "In 5p": 4, "the rest": 12}, "states_at_the_fermi_level_per_eV_per_atom_of_its_element": {"Sc 3d": 0.36, "Zr 4d": 0.48, "In 5s": 0.016, "In 5p": 0.17}}, "ground_state": {"method": "r²SCAN", "program": "our DFT code", "energy_above_hull_meV_per_atom": 49, "magnetic_order": "none"}, "notes_on_the_results": {"notes": ["Within 1.5 eV of the Fermi level the density of states, per eV and atom and averaged over about 0.1 eV, is highest (1.88) at +0.90 eV. Within 1.5 eV of the Fermi level it is lowest (0.42) at +0.05 eV."]}, "run_times": {"this_property": ["Our DFT code, r²SCAN single point with density of states (8 atoms, 7×7×7 k-mesh, 1,872-point k-mesh for the density of states): 86 s on 4 vCPUs (Intel Xeon)."]}}